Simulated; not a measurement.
{"formula": "Sr5O(AsO4)3", "space_group": "P6_3/m", "property": "orbital make-up of the electronic states", "method": {"name": "r²SCAN, with Löwdin's projections of the states", "program": "our DFT code", "known_error": "In our tests on 61 crystals, our DFT code and VASP agreed within 0.05 eV on a centre and 1 point on a share nine times in ten, but another choice of orbitals often changes a share by 10 to 60% of itself, and typically moves a centre by 0.1 eV, or by 0.3 for an early metal's d and 0.7 for a metal's p."}, "notes": ["Our DFT code projects the states on free atoms' orbitals, made orthogonal by Löwdin's method, and our own script averages over energy, so counts and shares are approximate.", "A shell's centre is the mean energy of the middle 80% of its filled states, over all its element's atoms, and its marks are the means around their 10% and 90% points. Its count includes its share of the bonds, so a formally empty shell has one too.", "What a shell has below the lowest energy that is counted, as in the 2s bands of N, O and F, is left out, so its count can be short.", "Energies are from the valence-band top, and states are counted down to −12 eV, or −17 for As 4s. A shell may have gaps between its marks, so its centre is a mean and needn't be a level. Weight in a distant band can pull a mark far out, and the centre too.", "The shares of the highest filled and the lowest empty state are means over any states that are degenerate with them. Those within 0.3 eV can differ, since a flatter band nearby can outweigh that state.", "The rest of the states lies in shells that aren't named, such as most elements' outer s, or in no orbital, as between the atoms. Most metals' empty p shells aren't projected on, so their neighbours' counts and shares take in part of that weight.", "The empty d shell of Sr is projected on for the shares, and not for the counts.", "The d shell of Sr is wide enough to take in part of the neighbours' states, so its weight in the filled states can be too high.", "The remaining notes are on the crystal's structure and ground state.", "Where the moments lie on non-metals, the gap in r²SCAN can be far narrower than a hybrid functional's.", "r²SCAN can choose the wrong magnetic order, or give one to a crystal that really has none."], "values": {"filled_shells": {"As 4s": {"electrons_per_atom": 0.5, "centre_eV": -7.42, "lower_mark_eV": -8.0, "upper_mark_eV": -7.3}, "As 4p": {"electrons_per_atom": 1.2, "centre_eV": -3.99, "lower_mark_eV": -4.4, "upper_mark_eV": -3.1}, "O 2p": {"electrons_per_atom": 5.1, "centre_eV": -1.64, "lower_mark_eV": -4.5, "upper_mark_eV": -0.3}}, "shares_within_0.3_eV_of_the_valence_band_top_percent": {"O 2p": 96, "Sr 4d": 2, "the rest": 2}, "shares_within_0.3_eV_of_the_conduction_band_bottom_percent": {"O 2p": 87, "Sr 4d": 10, "the rest": 2}, "shares_of_the_highest_filled_state_percent": {"O 2p": 95, "Sr 4d": 2, "the rest": 2}, "shares_of_the_lowest_empty_state_percent": {"O 2p": 86, "Sr 4d": 11, "the rest": 3}}, "structure": {"cell": {"a": 10.063, "c": 7.419}, "sites": [["Sr", "4f", "1/3", "2/3", 0.001], ["Sr", "6h", 0.0101, 0.2562, 0.25], ["As", "6h", 0.4, 0.3672, 0.25], ["O", "2a", 0, 0, 0.25], ["O", "6h", 0.1595, 0.6746, 0.25], ["O", "6h", 0.5327, 0.1272, 0.25], ["O", "12i", 0.0934, 0.3454, 0.5668]], "relaxed_in": "r²SCAN", "starting_structure": "a calculated one from the Alexandria database"}, "ground_state": {"method": "r²SCAN", "program": "our DFT code", "energy_above_hull_meV_per_atom": 21, "magnetic_order": "antiferromagnetic"}, "run_times": {"this_property": ["Our DFT code, r²SCAN single point with density of states, 2 runs (42 atoms, 36 k-points, 392-point k-mesh for the density of states, spin-polarised): 3.4 to 3.8 min each on 16 vCPUs (AMD EPYC).", "Of these, the runs added for the analysis of the shells (methods run: r²SCAN) used 61 vCPU-minutes.", "Of these, the runs added for the analysis of the band edges (methods run: r²SCAN) used 54 vCPU-minutes.", "A calculation may also rest on runs that weren't added for it."]}}